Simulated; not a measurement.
{"formula": "MnIrZn2", "space_group": "I4/mmm", "property": "electric field gradients and quadrupole couplings", "method": {"name": "r²SCAN", "program": "dft", "known_error": "These runs use the DFT code's usual PAW data, as the ground state did."}, "notes": ["The gradients are for atoms at rest. Vzz is the tensor's principal value of largest size. A coupling is the size of eQVzz/h, for the isotope's tabulated quadrupole moment Q (Stone, IAEA, INDC(NDS)-0833, 2021).", "Spin–orbit coupling is left out, which can move the gradients at and beside Ir. In our tests it moved some heavy elements' by next to nothing, and Bi's in Bi₂Se₃ by over half.", "The gradients are those of the magnetic state, whose order, uneven filling of the orbitals or slight distortion can give a site a gradient or an asymmetry that the structure's symmetry forbids. Where it makes a site's atoms differ, the largest is given. An NQR line leaves out the hyperfine field of that order, which would split it.", "The remaining notes are on the crystal's structure and ground state.", "r²SCAN can give a metal moments that are too large, or that the real one lacks, and can choose the wrong order."], "caution": "Some of these results are doubtful; see the notes after them.", "values": {"sites": {"Mn": {"Vzz_1e21_V_per_m2": 6.48, "asymmetry": 0.0, "isotope": "55Mn", "quadrupole_coupling_size_MHz": 51.7, "highest_NQR_line_MHz": 15.5}, "Ir": {"Vzz_1e21_V_per_m2": 2.65, "asymmetry": 0.0, "Vzz_axis": "along c", "isotope": "191Ir", "quadrupole_coupling_size_MHz": 52.3, "highest_NQR_line_MHz": 26.1}, "Zn": {"Vzz_1e21_V_per_m2": -4.08, "asymmetry": 0.0, "isotope": "67Zn", "quadrupole_coupling_size_MHz": 12.0, "highest_NQR_line_MHz": 3.61}}}, "structure": {"cell": {"a": 3.819, "c": 7.567}, "sites": [["Mn", "2a", 0, 0, 0], ["Ir", "2b", 0, 0, 0.5], ["Zn", "4d", 0, 0.5, 0.25]], "relaxed_in": "r²SCAN", "starting_structure": "a calculated one from the Alexandria database"}, "ground_state": {"method": "r²SCAN", "program": "dft", "energy_above_hull_meV_per_atom": 0, "magnetic_order": "ferromagnetic"}, "notes_on_the_results": {"notes": ["By Löwdin's projections in the DFT code, Ir's d orbitals hold 8.52 electrons, and dxy + dx²−y² − (dxz + dyz)/2 − dz² is −0.01, with z along the axis of Vzz. These counts move charge from anions to cations, so they compare only between sites with like neighbours, and to about 0.03 electron. A positive imbalance makes Vzz more positive, but uneven p orbitals, which aren't counted, often outweigh it.", "The gradient at Ir is less sure than the known error says.", "At Mn and Zn, a coarser mesh of k-points may change the gradient by up to a quarter, or by 0.04 × 10²¹ V/m² where it is small."]}, "run_times": {"this_property": ["r²SCAN single point with electric field gradients (4 atoms, 18,000 k-points, spin-polarised): 57 s on 16 vCPUs (Intel Xeon).", "r²SCAN single point with electric field gradients on a coarser k-mesh as a check (4 atoms, 6,615 k-points, spin-polarised): 58 s on 4 vCPUs (Intel Xeon).", "r²SCAN single point (4 atoms, 3,888 k-points, spin-polarised): 46 s on 4 vCPUs (AMD EPYC).", "Together these used 22 vCPU-minutes."]}}